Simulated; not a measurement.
{"conductor": "Al3Sc (L12)", "boundary": "Σ27 (115)[1-10] symmetric tilt boundary", "disorientation_deg": 31.6, "series": ["The resistance of grain boundaries in Al3Sc (L12): symmetric tilt about [1-10]", "The resistance of the Σ27 (115)[1-10] symmetric tilt boundary in cubic conductors"], "method": "Landauer transmission at zero bias between two semi-infinite perfect crystals, from plane-wave PAW DFT in our DFT code, in r²SCAN, PBEsol and LAK (the meta-GGA of Lebeda, Aschebrock and Kümmel), all on one structure. The junction's potential comes from a slab of 248 atoms, with about 15 Å or more of each crystal, k-points that span 57 Å or more, Fermi–Dirac occupations at 300 K and no search for lower electronic states. Each crystal's potential comes from a bulk run of its own. The plane waves fade out smoothly around 330 eV in r²SCAN, 300 eV in PBEsol and 570 eV in LAK. The conductance per area, G, is averaged over the electrons' energies at 300 K, with the atoms at rest, and is summed over 303 inequivalent k-points in r²SCAN, which the program refined. With G₁ and G₂ the perfect crystals' ballistic conductances, the specific resistance is 1/G − (1/G₁ + 1/G₂)/2, a formula that takes the arriving electrons' directions to be randomised. 1 fΩ m² is 10⁻¹⁵ Ω m². In r²SCAN, PBEsol and LAK we left out the program's second self-consistent run, at 300 K and on refined k-points.", "structure_found_by": "The clean boundary is flat, ordered and at 0 K. 769 trials on interatomic potentials, ranked by the learned potential PET-MAD, proposed its forms, at the crystal's own composition. r²SCAN relaxed the best in a periodic bicrystal, whose boundaries are about 13 Å apart, and this is the lowest that ended soundly, or the simplest that ties with it. It was then set between two perfect crystals at r²SCAN's lattice, which were held at the offset of that bicrystal's grains, and r²SCAN relaxed the 19 Å between them again, in a slab with about 7 Å or more of each.", "tests": "On 15 ordered grain boundaries in 11 conductors, 25 Å of each crystal in the slab changed the resistance by at most 0.5%. Relaxing a region about 10 Å thicker around each of those boundaries changed its resistance by at most 2%. As a second code, SIESTA with TBtrans repeated 200 of our smaller ordered boundaries in PBEsol, on the same structures and by the same formula. Of those, 95 had a guest, and 183 were drawn at random. It gave no result on 2 more. Our DFT code's whole resistance differed from SIESTA's by a median 1.3%, and by at most 20%.", "lab_check": "We found no usable measurement of the resistance of a boundary or fault in such a compound. On elemental metals' clean boundaries this method missed its lab check, as in earlier studies, since real polycrystals resisted up to several times as much.", "results": {"r²SCAN": {"specific_resistance_fOhm_m2": 1.22, "conductance_per_fOhm_m2": 0.339, "perfect_crystal's_ballistic_conductance_per_fOhm_m2": 0.577, "percent_of_channels_reflected": 41.3, "program's_estimate_of_the_k_sum's_error_in_the_conductance_percent": 0.7}, "PBEsol": {"specific_resistance_fOhm_m2": 1.22, "conductance_per_fOhm_m2": 0.3393, "perfect_crystal's_ballistic_conductance_per_fOhm_m2": 0.58, "percent_of_channels_reflected": 41.5, "program's_estimate_of_the_k_sum's_error_in_the_conductance_percent": 0.7}, "LAK": {"specific_resistance_fOhm_m2": 1.24, "conductance_per_fOhm_m2": 0.3366, "perfect_crystal's_ballistic_conductance_per_fOhm_m2": 0.576, "percent_of_channels_reflected": 41.6, "program's_estimate_of_the_k_sum's_error_in_the_conductance_percent": 0.7}}, "range_across_methods_as_percent_of_their_mean": 1.4, "resistivity_that_one_such_boundary_across_a_line_every_10_nm_would_add_uOhm_cm": {"r²SCAN": 12.2, "PBEsol": 12.2, "LAK": 12.4}, "copper_calculated_likewise": {"boundary": "Σ5 (210)[001] symmetric tilt boundary", "specific_resistance_fOhm_m2": {"r²SCAN": 0.142, "PBEsol": 0.14, "LAK": 0.146}, "this_boundary's_over_that": {"r²SCAN": 8.6, "PBEsol": 8.7, "LAK": 8.5}}, "the_boundary": {"about": "In r²SCAN, for the clean boundary in the periodic bicrystal. A bond joins unlike atoms within 3.61 Å. An atom is disturbed if its neighbours lie, as a root mean square, over a tenth of the shortest bond from their places in either grain.", "lattice_constants_A": [4.087, 4.087, 4.087], "energy_J_m2": 0.957, "excess_volume_A3_per_A2": 0.37, "repeat's_area_A2": 86.8, "the_boundary's_plane_is": "no mirror or glide plane", "disturbed_atoms_per_nm2": 23.0, "net_bonds_missing_per_nm2": 4.6, "shortest_distances_A": {"bicrystal": {"Al–Al": 2.71, "Al–Sc": 2.78, "Sc–Sc": 3.02}, "bulk": {"Al–Al": 2.89, "Al–Sc": 2.89, "Sc–Sc": 4.09}}}, "its_electrons": {"method": "r²SCAN", "percent_reflected_at_0.15_eV_below_the_Fermi_level_at_it_and_0.15_eV_above": [43, 41, 41], "least_and_most_Bader_charge_e": {"between_the_crystals": {"Al": [-0.69, -0.1], "Sc": [1.2, 1.4]}, "in_the_lower_crystal": {"Al": -0.43, "Sc": 1.26}}}, "structure": {"repeat_in_the_plane_A": [[5.7793, 0.0, 0.0], [2.8897, 15.0152, 0.0]], "lower_crystal": {"fills_the_heights_below_A": 3.404, "vectors_A": [[5.7793, 0.0, 0.0], [2.8897, 15.0152, 0.0], [2.8897, 2.7806, 0.7865]], "atoms_A": [["Sc", 4.335, 10.862, 5.371], ["Al", 2.89, 11.696, 7.73], ["Al", 5.779, 11.696, 7.73], ["Al", 4.335, 13.642, 6.157]]}, "atoms_between_A": [["Al", 2.889, 12.807, 3.81], ["Al", 5.78, 12.807, 3.81], ["Al", 1.445, 5.298, 3.8], ["Sc", 4.335, 5.298, 3.807], ["Al", 2.89, 0.563, 4.594], ["Al", 5.779, 0.563, 4.594], ["Al", 4.335, 8.086, 4.586], ["Sc", 7.224, 8.083, 4.586], ["Al", 5.782, 3.345, 5.37], ["Al", 2.887, 3.345, 5.37], ["Al", 7.224, 10.866, 5.379], ["Sc", 4.335, 10.862, 5.39], ["Al", 2.886, 6.128, 6.152], ["Al", 5.783, 6.128, 6.152], ["Al", 4.335, 13.628, 6.182], ["Sc", 7.224, 13.632, 6.189], ["Al", 4.335, 1.403, 6.95], ["Sc", 1.445, 1.396, 6.96], ["Al", 2.886, 8.928, 6.955], ["Al", 5.783, 8.928, 6.955], ["Sc", 4.335, 4.183, 7.718], ["Al", 1.445, 4.187, 7.762], ["Al", 2.887, 11.689, 7.774], ["Al", 5.782, 11.689, 7.774], ["Sc", 1.445, 6.979, 8.475], ["Al", 4.335, 6.96, 8.498], ["Al", 5.777, 14.462, 8.554], ["Al", 2.892, 14.462, 8.554], ["Al", 5.791, 2.251, 9.29], ["Al", 2.878, 2.251, 9.29], ["Sc", 4.335, 9.726, 9.343], ["Al", 7.224, 9.738, 9.358], ["Al", 5.819, 5.07, 10.109], ["Al", 2.85, 5.07, 10.109], ["Al", 4.335, 12.507, 10.153], ["Sc", 7.224, 12.573, 10.177], ["Al", 2.862, 7.708, 10.862], ["Al", 5.807, 7.708, 10.862], ["Al", 4.335, 0.31, 10.879], ["Sc", 1.445, 0.233, 10.89], ["Sc", 4.335, 3.214, 11.56], ["Al", 1.445, 3.156, 11.59], ["Al", 2.876, 10.676, 11.669], ["Al", 5.793, 10.676, 11.669], ["Al", 7.224, 8.716, 13.008], ["Sc", 4.335, 8.66, 13.02], ["Al", 2.91, 1.251, 13.021], ["Al", 5.759, 1.251, 13.021], ["Al", 2.842, 13.338, 13.023], ["Al", 5.827, 13.338, 13.023], ["Sc", 1.445, 5.799, 13.041], ["Al", 4.335, 5.793, 13.456], ["Al", 2.877, 10.661, 14.38], ["Al", 5.792, 10.661, 14.38], ["Al", 1.445, 3.108, 14.459], ["Sc", 4.335, 3.112, 14.566], ["Sc", 1.445, 0.201, 15.153], ["Al", 4.335, 0.256, 15.162], ["Al", 5.809, 7.689, 15.175], ["Al", 2.86, 7.689, 15.175], ["Sc", 7.224, 12.536, 15.888], ["Al", 4.335, 12.482, 15.911], ["Al", 5.812, 5.041, 15.925], ["Al", 2.857, 5.041, 15.925], ["Al", 7.224, 9.714, 16.713], ["Sc", 4.335, 9.698, 16.705], ["Al", 5.797, 2.204, 16.784], ["Al", 2.872, 2.204, 16.784], ["Al", 5.775, 14.425, 17.503], ["Al", 2.894, 14.425, 17.503], ["Al", 4.335, 6.926, 17.538], ["Sc", 1.445, 6.944, 17.562], ["Al", 2.889, 11.655, 18.286], ["Al", 5.78, 11.655, 18.286], ["Al", 1.445, 4.157, 18.314], ["Sc", 4.335, 4.149, 18.335], ["Al", 2.887, 8.892, 19.095], ["Al", 5.782, 8.892, 19.095], ["Sc", 1.445, 1.361, 19.104], ["Al", 4.335, 1.367, 19.115], ["Al", 2.887, 6.096, 19.897], ["Al", 5.782, 6.096, 19.897], ["Al", 4.335, 13.592, 19.876], ["Sc", 7.224, 13.597, 19.87], ["Al", 5.782, 3.313, 20.688], ["Al", 2.887, 3.313, 20.688], ["Al", 7.224, 10.83, 20.674], ["Sc", 4.335, 10.827, 20.668], ["Al", 2.89, 0.529, 21.464], ["Al", 5.779, 0.529, 21.464], ["Al", 4.335, 8.05, 21.468], ["Sc", 7.224, 8.048, 21.467], ["Al", 2.889, 12.771, 22.247], ["Al", 5.78, 12.771, 22.247], ["Al", 1.445, 5.263, 22.253], ["Sc", 4.335, 5.265, 22.248]], "upper_crystal": {"fills_the_heights_above_A": 22.651, "vectors_A": [[-5.7793, 0.0, 0.0], [-2.8897, -15.0152, 0.0], [-2.8897, -2.7806, 0.7865]], "atoms_A": [["Sc", 4.335, 4.153, 18.326], ["Al", 5.779, 3.319, 20.685], ["Al", 2.89, 3.319, 20.685], ["Al", 4.335, 1.373, 19.112]]}}, "run_times": ["r²SCAN relaxation between two leads, in our DFT code (168 atoms): 11 s on one H200.", "r²SCAN transmission in our DFT code (248 atoms): 141 s on one H100.", "PBEsol transmission in our DFT code (248 atoms): 127 s on one H100.", "LAK transmission in our DFT code (248 atoms): 272 s on one H100."]}